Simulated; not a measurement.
{"formula": "TbPdGa2", "space_group": "Cmcm", "property": "optical response and colour of a metal", "method": {"name": "r²SCAN", "program": "our DFT code", "known_error": "In our tests on 21 metals, its reflectance near 633 nm missed the measured one by 4 percentage points in the median, but by 19 to 28 in copper, TiN and AuAl₂, and in an earlier test by 38 in VN."}, "notes": ["The spectrum is that of independent particles, without local fields or spin–orbit coupling. The free electrons' damping isn't calculated, but taken as 0.1 eV. The transitions between bands are smeared by 0.1 eV, and their lifetimes, which would smooth peaks and dips, are left out.", "A reflectance is a flat surface's at normal incidence, and the colour is that of its mirror reflection in daylight. They and ε are means over polarisations. The film is free-standing and has that mean ε, and the sunlight is AM1.5G. The sphere is far smaller than the wavelength, and a value for a range is a mean over photon energy.", "The 4f electrons of Tb are held in the core, so every transition from or to them is missing.", "The lowest plasmon is taken as the first energy at which ε₁ rises through zero with an ε₂ under 2, or under 5 if that zero is sharp. The strongest peak of energy loss can lie far higher. Over 8 eV ε₁ often grazes zero, so the plasmon can be many eV wide, and another zero could have counted. Its energy hasn't been tested against measurement.", "The remaining notes are on the crystal's structure and ground state.", "Tb is calculated as trivalent, with its 4f electrons held in the core, so their moment and levels are left out. Its PAW file is pslibrary's, regenerated with an added f projector that was set by agreement with VASP."], "values": {"unscreened_plasma_energy_of_free_electrons_eV": 4.32, "least_unscreened_plasma_energy_over_polarisations_eV": 4.19, "polarisation_of_plasmon_and_onset": "none, as they are those of the mean ε", "lowest_plasmon_eV": 14.04, "interband_onset_eV": null, "reflectance_percent": {"450 nm": 48, "550 nm": 52, "633 nm": 53, "650 nm": 53}, "permittivity_at_633_nm": {"ε1": -1.1, "ε2": 18}, "interband_ε2": {"0.5 eV": 32, "0.75 eV": 28, "1 eV": 34, "1.25 eV": 31, "1.5 eV": 24, "2 eV": 17, "3 eV": 11, "5 eV": 10}, "plasmonic_quality_−ε1/ε2_at_633_nm": 0.06, "colour_CIELAB": {"L*": 77, "a*": -1, "b*": 4, "C*": 4}, "sunlight_absorbed_by_an_opaque_piece_percent": 43, "daylight_through_a_10_nm_film_percent": 27, "width_of_hyperbolic_range_eV": 0.0, "absorption_of_a_small_sphere_in_water_um2_per_um3": {"400 to 700 nm": 17, "700 to 1350 nm": 5.6}, "mean_interband_ε2_from_800_to_2500_nm": 29}, "structure": {"cell": {"a": 4.418, "b": 10.105, "c": 6.577}, "sites": [["Tb", "4c", 0, 0.0896, 0.25], ["Pd", "4c", 0, 0.7998, 0.25], ["Ga", "8f", 0, 0.3729, 0.0546]], "relaxed_in": "r²SCAN", "starting_structure": "a calculated one from the Materials Project"}, "ground_state": {"method": "r²SCAN", "program": "our DFT code", "energy_above_hull_meV_per_atom": 0, "magnetic_order_without_4f_moments": "none"}, "notes_on_the_results": {"notes": ["The free electrons' plasma energy is 4.32 eV (4.4 along a, 4.3 along b and 4.2 along c). The mean ε₁ first rises through zero at 0.85 eV, but with an ε₂ of 31 that is too damped to count as a plasmon. The lowest zero that is sharp, or has little loss, is the plasmon at 14.04 eV.", "Up to 8 eV, the mean ε₂ of the transitions between bands has a local peak of 37 at 1.1 eV. It is already over 1 at 0.3 eV, the lowest energy that is looked at, so no onset is given. A clear window, in which it stays under 1 just above the plasmon, is looked for only where the plasmon lies under 5 eV.", "At 633 nm, by axis, ε is 3.7 + 14i along a, −0.77 + 21i along b and −6.3 + 18i along c. Depending on the polarisation, it reflects 44% along a, 55% along b and 60% along c, a contrast of 16 points.", "The absorption of a small sphere of it in water has no strong, clear peak between 0.5 and 5 eV, but rises to 55 μm² per μm³ by 5 eV. The sphere's plasmon needs ε₁ near −3.5 and a small ε₂.", "From 1.56 eV to 4.71 eV, ε₁ is negative for one polarisation and positive for another, and that is the widest of several such stretches. But to count as hyperbolic it has to be larger in size than ε₂ in both, and no such range is 0.05 eV wide. Within that stretch it comes nearest at 2.18 eV, where ε is 5.6 + 14i along a, −1.9 + 21i along b and −5.4 + 14i along c."]}, "run_times": {"this_property": ["Our DFT code, r²SCAN single point with independent-particle optics (8 atoms, 480 k-points, 64 empty bands): 53 min on 4 vCPUs (Intel Xeon)."]}}